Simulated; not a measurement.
{"material": "amorphous SiO₂/largely crystalline HfO₂ with an oxide layer of 75% Ba and 25% Rb", "family": "dipole layers between amorphous silica and largely crystalline hafnia", "design": {"dopant": "Ba", "codopant": "Rb", "share": 25}, "added_cations_1e14_per_cm2": {"Ba": 5.44, "Rb": 1.81}, "method": "Learned potentials made this structure. NEP89 quenched the two films, and PET-MAD relaxed them, and then, with every mass set to 25 u, melted the middle of the stack at 5000 K, held it at 3200 K for 4.5 ps, cooled it to 1400 K in 9 ps and then to 100 K, and relaxed it. r²SCAN at 500 eV (PAW, Γ point, dipole correction) then relaxed it for up to 12 steps, towards 0.12 eV/Å. Atoms tagged 0 stayed where the potentials put them, and those tagged 2 moved as one body. The undoped stacks' and crystalline oxides' values were calculated beforehand in the DFT code, with the same PAW files. A threshold shift is the vacuum step of a blank, which is the same stack with a layer of HfO₂, less this stack's.", "check_against_measurements": "This method missed its check: for six elements, differences between mean shifts were 0.32 V off, where 0.25 was allowed and predicting no change gives 0.44. That supports a large change's direction, and not its size. The other quantities are unchecked. No measured shift was compared for Ba. No measured shift was compared for Rb.", "limits": "There is no silicon channel, gate metal or fixed charge, and the layer was put at the interface by hand. The potentials have no explicit long-range electrostatics. PET-MAD's energies favour large dipoles more than r²SCAN's do, so it probably exaggerates differences between layers. The slab's free faces can set its gap. The melt's height is fixed by an assumed volume for each oxide, which the added thickness mostly repeats.", "note": "This is one small glass. Its step scatters from glass to glass by 0.6 to 1.2 V, depending on the layer, so only the mean of many is a prediction. A state's shares are as the DFT code divides it among the atoms, and another division would give other shares.", "zero_of_the_shifts": "The blank only adds HfO₂ to HfO₂, which should shift nothing, yet its vacuum step lies 0.26 ± 0.05 V from that of the stack with no layer, for an unknown cause. So the zero of these shifts is unsure by about that much, and those from the blank were mostly more negative than the measured ones.", "threshold_shift_of_all_cells_V": {"mean": -1.419, "standard_error": 0.091, "cells": 123, "mean_from_the_stack_with_no_layer": -1.155}, "r2SCAN": {"vacuum_step_hafnia_less_silica_eV": -0.639, "slab_gap_eV": 4.257, "highest_filled_state_shares": {"O": 0.93, "Si": 0.04, "Hf": 0.0, "Ba": 0.02, "Rb": 0.0}, "lowest_empty_state_shares": {"O": 0.63, "Si": 0.12, "Hf": 0.06, "Ba": 0.15, "Rb": 0.03}, "threshold_shift_V": -0.988, "largest_force_left_eV_per_angstrom": 0.053, "dopants": {"Ba": {"effective_coordination_number": 5.43, "oxygen_bond_angstrom": 2.7, "share_of_its_oxygens_on_Si": 0.41, "share_of_its_oxygens_on_Hf": 0.59}, "Rb": {"effective_coordination_number": 5.65, "oxygen_bond_angstrom": 2.813, "share_of_its_oxygens_on_Si": 0.29, "share_of_its_oxygens_on_Hf": 0.71}}, "Si_O_Si_bridges": 45, "oxygens_on_one_Si": 6, "O_O_bonds": 0}, "structure_from_the_learned_potentials": {"cell_angstrom": [10.5, 10.5, 30.0], "elements": "O O O Si O Si Si Si O O O O O O Si O Si Si O O O O O O Si O Si O O Si Si Si O Si O O O Si Si O O O O O O O O Si O O O Si O Si O O O O O O Si O Si O Si O Si O Si O Si O O O O O O O Hf O O O O O O Hf Hf Hf O Hf O Hf O O Hf O O O O O O O O O O Hf O O Hf O O O O Hf O Hf Hf O O O O Hf O Hf O O Hf O O O Hf Hf O O Hf Hf Hf Hf O Hf Hf O O Hf Ba Ba O O Rb O O O Ba Ba O Ba Rb O Ba", "tags": "101000111111111001111000110001010101111100111011101011100000001001110000112112112122122211111222121211211222112211112222212112211111212222212221111111111111111", "positions_angstrom": [[5.677, 7.643, 11.82], [4.009, 0.845, 5.946], [1.482, 1.133, 12.201], [4.506, 9.771, 6.061], [3.148, 3.468, 6.413], [2.521, 4.906, 7.009], [3.179, 4.989, 9.941], [9.168, 2.944, 9.458], [5.289, 0.448, 12.325], [9.652, 5.321, 11.343], [8.427, 0.515, 14.631], [0.443, 8.166, 10.686], [1.692, 5.471, 10.353], [9.466, 7.904, 13.1], [6.513, 4.045, 13.887], [4.399, 2.02, 8.306], [7.486, 9.611, 6.252], [4.176, 2.209, 9.858], [7.6, 2.994, 14.619], [3.513, 0.844, 10.386], [7.54, 1.581, 12.392], [7.993, 0.663, 6.111], [10.472, 0.589, 6.495], [8.596, 8.468, 5.838], [5.986, 1.909, 12.087], [7.128, 5.895, 10.456], [9.773, 7.464, 6.394], [3.448, 8.718, 5.349], [9.188, 4.302, 8.523], [4.425, 10.237, 11.108], [3.411, 1.947, 7.008], [8.078, 4.879, 11.24], [0.634, 7.739, 5.504], [0.486, 2.399, 11.99], [2.069, 1.305, 7.666], [3.291, 9.44, 11.949], [2.969, 0.26, 14.229], [0.342, 7.95, 12.301], [0.756, 5.276, 11.652], [8.041, 3.42, 10.526], [2.666, 6.396, 6.301], [0.243, 10.16, 8.891], [8.611, 8.921, 9.968], [3.223, 3.41, 10.304], [10.413, 2.499, 10.457], [9.349, 5.873, 6.321], [5.562, 9.765, 10.053], [2.217, 10.329, 12.866], [1.126, 9.16, 13.137], [8.902, 1.745, 8.389], [5.621, 2.37, 10.595], [9.834, 4.478, 7.034], [4.415, 5.725, 10.658], [8.441, 1.838, 13.763], [9.856, 2.306, 13.163], [1.863, 9.152, 7.19], [10.144, 7.732, 7.97], [6.03, 9.548, 5.479], [9.42, 3.087, 6.229], [0.948, 4.583, 7.183], [9.185, 1.55, 6.789], [3.348, 5.159, 8.367], [5.715, 6.726, 10.506], [7.209, 9.273, 7.815], [2.166, 7.961, 6.075], [5.464, 2.989, 13.176], [10.043, 8.723, 9.353], [1.121, 6.515, 12.65], [1.078, 0.036, 7.551], [4.611, 9.432, 7.658], [5.838, 8.989, 8.613], [5.655, 7.423, 9.001], [0.558, 0.761, 21.009], [0.639, 5.934, 18.858], [1.702, 4.277, 24.598], [8.021, 0.94, 20.496], [4.663, 7.572, 16.945], [4.141, 0.768, 24.648], [9.927, 7.63, 19.089], [3.714, 10.324, 17.269], [1.738, 2.531, 22.641], [3.13, 6.49, 19.017], [1.701, 0.777, 24.594], [6.954, 7.772, 24.599], [6.689, 8.684, 15.616], [5.579, 4.272, 23.125], [0.331, 4.274, 23.123], [8.247, 6.02, 24.223], [8.835, 6.087, 19.988], [7.181, 9.643, 20.593], [8.725, 7.897, 17.498], [9.688, 4.375, 18.972], [2.934, 4.074, 20.233], [4.144, 4.27, 24.649], [5.579, 0.77, 23.126], [9.392, 0.773, 24.651], [1.861, 7.463, 16.304], [1.74, 9.522, 22.64], [3.473, 9.087, 19.746], [9.395, 4.272, 24.648], [0.97, 9.014, 18.641], [0.846, 7.748, 20.934], [9.71, 2.525, 22.833], [1.155, 3.854, 12.351], [8.873, 8.857, 20.169], [8.245, 9.52, 24.224], [9.715, 9.525, 22.835], [4.462, 2.52, 22.835], [6.601, 7.983, 17.477], [9.569, 4.584, 17.072], [6.989, 6.023, 22.639], [9.713, 6.023, 22.829], [6.133, 7.781, 20.981], [1.906, 5.799, 20.451], [6.445, 6.251, 18.536], [6.719, 2.412, 20.404], [8.244, 2.522, 24.225], [4.464, 9.519, 22.832], [6.99, 9.517, 22.642], [6.954, 4.274, 24.595], [1.703, 7.771, 24.592], [4.47, 0.309, 19.184], [1.74, 6.019, 22.636], [2.586, 1.04, 16.078], [7.939, 3.55, 19.401], [4.464, 6.02, 22.832], [0.328, 0.776, 23.125], [5.513, 0.605, 20.975], [2.768, 1.064, 19.804], [5.867, 4.309, 20.954], [1.674, 9.639, 20.466], [1.589, 2.588, 20.457], [9.395, 7.77, 24.645], [5.579, 1.981, 18.712], [0.331, 7.771, 23.12], [5.582, 7.77, 23.125], [2.995, 6.019, 24.221], [2.994, 2.522, 24.224], [4.144, 7.769, 24.649], [6.919, 5.998, 20.451], [2.995, 9.519, 24.223], [6.987, 2.521, 22.642], [6.951, 0.771, 24.595], [2.95, 8.066, 17.81], [6.213, 0.67, 15.992], [7.637, 9.274, 12.113], [0.429, 4.32, 21.006], [5.84, 5.116, 14.817], [9.525, 0.812, 18.302], [0.748, 0.779, 16.208], [0.568, 2.906, 18.81], [6.293, 9.624, 18.63], [4.612, 4.432, 18.11], [10.191, 9.119, 15.528], [7.472, 4.73, 12.744], [1.339, 4.81, 16.322], [8.523, 6.073, 15.115], [3.124, 2.87, 16.368], [4.607, 7.427, 14.301]]}, "structure_after_r2SCAN": {"cell_angstrom": [10.5, 10.5, 30.0], "elements": "O O O Si O Si Si Si O O O O O O Si O Si Si O O O O O O Si O Si O O Si Si Si O Si O O O Si Si O O O O O O O O Si O O O Si O Si O O O O O O Si O Si O Si O Si O Si O Si O O O O O O O Hf O O O O O O Hf Hf Hf O Hf O Hf O O Hf O O O O O O O O O O Hf O O Hf O O O O Hf O Hf Hf O O O O Hf O Hf O O Hf O O O Hf Hf O O Hf Hf Hf Hf O Hf Hf O O Hf Ba Ba O O Rb O O O Ba Ba O Ba Rb O Ba", "tags": "101000111111111001111000110001010101111100111011101011100000001001110000112112112122122211111222121211211222112211112222212112211111212222212221111111111111111", "positions_angstrom": [[5.635, 7.64, 11.775], [4.009, 0.845, 5.946], [1.437, 1.081, 12.08], [4.506, 9.771, 6.061], [3.148, 3.468, 6.413], [2.521, 4.906, 7.009], [3.147, 4.962, 9.933], [9.153, 2.945, 9.445], [5.265, 0.38, 12.305], [9.6, 5.258, 11.366], [8.397, 0.428, 14.55], [0.481, 8.093, 10.594], [1.634, 5.394, 10.303], [9.466, 7.825, 12.981], [6.454, 3.949, 13.88], [4.399, 2.02, 8.306], [7.486, 9.611, 6.252], [4.166, 2.19, 9.859], [7.582, 2.925, 14.57], [3.513, 0.817, 10.366], [7.516, 1.536, 12.351], [7.993, 0.663, 6.111], [10.472, 0.589, 6.495], [8.596, 8.468, 5.838], [5.959, 1.842, 12.076], [7.09, 5.856, 10.433], [9.773, 7.464, 6.394], [3.448, 8.718, 5.349], [9.188, 4.302, 8.523], [4.422, 10.189, 11.068], [3.411, 1.947, 7.008], [8.019, 4.826, 11.227], [0.634, 7.739, 5.504], [0.464, 2.364, 11.946], [2.069, 1.305, 7.666], [3.256, 9.366, 11.823], [2.978, 0.23, 14.05], [0.344, 7.894, 12.203], [0.714, 5.216, 11.616], [8.004, 3.38, 10.492], [2.666, 6.396, 6.301], [0.243, 10.16, 8.891], [8.626, 8.92, 9.994], [3.205, 3.387, 10.297], [10.411, 2.519, 10.417], [9.349, 5.873, 6.321], [5.589, 9.777, 10.028], [2.191, 10.282, 12.725], [1.101, 9.124, 13.013], [8.902, 1.745, 8.389], [5.601, 2.347, 10.6], [9.834, 4.478, 7.034], [4.372, 5.716, 10.654], [8.426, 1.775, 13.724], [9.831, 2.255, 13.106], [1.863, 9.152, 7.19], [10.144, 7.732, 7.97], [6.03, 9.548, 5.479], [9.42, 3.087, 6.229], [0.948, 4.583, 7.183], [9.185, 1.55, 6.789], [3.348, 5.159, 8.367], [5.688, 6.702, 10.486], [7.209, 9.273, 7.815], [2.166, 7.961, 6.075], [5.41, 2.871, 13.196], [10.038, 8.717, 9.344], [1.126, 6.464, 12.579], [1.078, 0.036, 7.551], [4.611, 9.432, 7.658], [5.838, 8.989, 8.613], [5.655, 7.423, 9.001], [0.444, 0.652, 20.597], [0.538, 5.819, 18.445], [1.599, 4.165, 24.185], [7.883, 0.845, 20.074], [4.586, 7.456, 16.639], [4.038, 0.656, 24.234], [9.823, 7.508, 18.751], [3.61, 10.178, 16.928], [1.634, 2.419, 22.228], [3.029, 6.392, 18.643], [1.598, 0.665, 24.181], [6.851, 7.66, 24.185], [6.555, 8.578, 15.234], [5.476, 4.16, 22.711], [0.228, 4.162, 22.709], [8.144, 5.908, 23.809], [8.739, 5.979, 19.621], [7.085, 9.536, 20.188], [8.642, 7.8, 17.151], [9.565, 4.267, 18.574], [2.798, 3.947, 19.785], [4.041, 4.158, 24.235], [5.475, 0.658, 22.712], [9.289, 0.661, 24.237], [1.887, 7.378, 15.877], [1.636, 9.41, 22.227], [3.361, 8.985, 19.401], [9.292, 4.16, 24.235], [0.875, 8.887, 18.214], [0.727, 7.635, 20.522], [9.607, 2.413, 22.419], [1.136, 3.812, 12.342], [8.793, 8.788, 19.789], [8.142, 9.408, 23.81], [9.612, 9.413, 22.421], [4.359, 2.408, 22.422], [6.522, 7.886, 17.096], [9.452, 4.504, 16.684], [6.886, 5.911, 22.226], [9.61, 5.911, 22.416], [6.03, 7.669, 20.559], [1.803, 5.669, 20.046], [6.403, 6.148, 18.138], [6.591, 2.317, 19.992], [8.141, 2.41, 23.812], [4.361, 9.407, 22.419], [6.887, 9.405, 22.228], [6.85, 4.162, 24.182], [1.6, 7.659, 24.179], [4.356, 0.205, 18.831], [1.637, 5.907, 22.223], [2.494, 1.011, 15.854], [7.797, 3.464, 18.985], [4.361, 5.908, 22.419], [0.225, 0.664, 22.712], [5.392, 0.506, 20.578], [2.621, 0.959, 19.33], [5.739, 4.207, 20.541], [1.549, 9.536, 20.057], [1.452, 2.47, 20.035], [9.292, 7.658, 24.232], [5.461, 1.862, 18.292], [0.228, 7.659, 22.707], [5.479, 7.658, 22.712], [2.892, 5.907, 23.807], [2.891, 2.41, 23.81], [4.041, 7.657, 24.236], [6.816, 5.882, 20.056], [2.892, 9.407, 23.809], [6.884, 2.409, 22.229], [6.848, 0.659, 24.182], [2.878, 7.978, 17.464], [6.03, 0.577, 15.688], [7.597, 9.221, 12.18], [0.314, 4.209, 20.589], [5.75, 4.994, 14.814], [9.318, 0.731, 17.857], [0.659, 0.766, 15.878], [0.403, 2.766, 18.405], [6.198, 9.527, 18.228], [4.565, 4.368, 17.675], [10.225, 9.013, 15.375], [7.355, 4.656, 12.699], [1.234, 4.718, 15.943], [8.421, 6.088, 14.874], [3.04, 2.842, 16.06], [4.342, 7.274, 14.102]]}, "run_times": ["melt and quench of 2 cells with the learned potential PET-MAD, 64 runs (159 atoms): 1,761 to 6,635 s each on 4 vCPUs (AMD EPYC, Intel Xeon).", "r²SCAN relaxation, 123 runs (159 atoms): 126 to 4,817 s each on 16 vCPUs (AMD EPYC, Intel Xeon).", "HSE06 single point, 4 runs (159 atoms): 655 to 1,001 s each on 16 vCPUs (Intel Xeon)."]}